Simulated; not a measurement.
{"formula": "LaIrAl", "space_group": "Pnma", "property": "optical response and colour of a metal", "method": {"name": "r²SCAN", "program": "dft", "known_error": "In our tests on 21 metals, its reflectance near 633 nm missed the measured one by 4 percentage points in the median, but by 19 to 28 in copper, TiN and AuAl₂, and in an earlier test by 38 in VN."}, "notes": ["The spectrum is that of independent particles, without local fields or spin–orbit coupling. The free electrons' damping isn't calculated, but taken as 0.1 eV. The transitions between bands are smeared by 0.1 eV, and their lifetimes, which would smooth peaks and dips, are left out.", "A reflectance is a flat surface's at normal incidence, and the colour is that of its mirror reflection in daylight. They and ε are means over polarisations. The film is free-standing and has that mean ε, and the sunlight is AM1.5G. The sphere is far smaller than the wavelength, and a value for a range is a mean over photon energy.", "r²SCAN misplaces the f levels of La, so the transitions from or to them are unreliable.", "The lowest plasmon is taken as the first energy at which ε₁ rises through zero with an ε₂ under 2, or under 5 if that zero is sharp. The strongest peak of energy loss can lie far higher. Over 8 eV ε₁ often grazes zero, so the plasmon can be many eV wide, and another zero could have counted. Its energy hasn't been tested against measurement."], "structure": {"cell": {"a": 7.647, "b": 4.705, "c": 6.988}, "sites": [["La", "4c", 0.0382, 0.25, 0.175], ["Ir", "4c", 0.3513, 0.25, 0.9283], ["Al", "4c", 0.1782, 0.25, 0.6135]], "relaxed_in": "r²SCAN", "starting_structure": "a calculated one from the Open Quantum Materials Database"}, "values": {"unscreened_plasma_energy_of_free_electrons_eV": 2.99, "least_unscreened_plasma_energy_over_polarisations_eV": 2.7, "polarisation_of_plasmon_and_onset": "along c", "lowest_plasmon_eV": 14.44, "interband_onset_eV": null, "reflectance_percent": {"450 nm": 53, "550 nm": 51, "633 nm": 49, "650 nm": 49}, "permittivity_at_633_nm": {"ε1": 7.5, "ε2": 19}, "interband_ε2": {"0.5 eV": 50, "0.75 eV": 24, "1 eV": 19, "1.25 eV": 21, "1.5 eV": 22, "2 eV": 19, "3 eV": 16, "5 eV": 9.7}, "colour_CIELAB": {"L*": 76, "a*": -1, "b*": -2, "C*": 2}, "sunlight_absorbed_by_an_opaque_piece_percent": 48, "daylight_through_a_10_nm_film_percent": 22, "width_of_hyperbolic_range_eV": 0.0, "absorption_of_a_small_sphere_in_water_um2_per_um3": {"400 to 700 nm": 12, "700 to 1350 nm": 5.1}, "mean_interband_ε2_from_800_to_2500_nm": 24}, "ground_state": {"method": "r²SCAN", "program": "dft", "energy_above_hull_meV_per_atom": 15, "magnetic_order": "none"}, "notes_on_the_results": {"notes": ["The free electrons' plasma energy is 2.99 eV (2.7 along a, 2.9 along b and 3.3 along c). The plasmon is given for light polarised along c, where the crystal conducts best. That polarisation's ε₁ first rises through zero at 1.18 eV, but with an ε₂ of 20 that is too damped to count as a plasmon. The lowest zero that is sharp, or has little loss, is the plasmon at 14.44 eV.", "For light polarised along c, the ε₂ of the transitions between bands is already over 1 at 0.3 eV, the lowest energy that is looked at, so no onset is given. A clear window, in which it stays under 1 just above the plasmon, is looked for only where the plasmon lies under 5 eV.", "At 633 nm, depending on the polarisation, it reflects 55% along a, 47% along b and 45% along c, a contrast of 10 points.", "The absorption of a small sphere of it in water has no strong, clear peak between 0.5 and 5 eV, but rises to 54 μm² per μm³ by 5 eV. The sphere's plasmon needs ε₁ near −3.5 and a small ε₂.", "From 3.15 eV to 3.96 eV, ε₁ is negative for one polarisation and positive for another, and that is the widest of several such stretches. But to count as hyperbolic it has to be larger in size than ε₂ in both, and no such range is 0.05 eV wide. Within that stretch it comes nearest at 3.28 eV, where ε is −0.24 + 14i along a, −1.8 + 15i along b and 1.3 + 13i along c.", "The remaining notes are on the crystal's structure and ground state.", "The crystal lies 15 meV per atom above another structure of this formula, one built by analogy with a form of CeIrAl, in space group Pnma too but with its atoms arranged differently."]}, "run_times": {"this_property": ["r²SCAN single point with independent-particle optics (12 atoms, 250 k-points, 204 bands, k·p interpolation between the k-points): 3.5 min on 4 vCPUs (AMD EPYC)."]}}